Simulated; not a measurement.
{"formula": "Sc3AsO7", "space_group": "C222_1", "property": "refractive index and optical absorption", "method": {"name": "r²SCAN by independent particles, moved to HSE06's gap, without excitons, local fields, phonons or spin–orbit coupling", "program": "dft", "known_error": "In our tests on 54 crystals with direct gaps over 1.2 eV, it missed the refractive index measured below the gap by 3% on average, while Abbe numbers were about a quarter too high, and absorption near the edge was often only half the measured."}, "notes": ["Coordinates of k are in the reciprocal axes of the conventional cell.", "The remaining notes are on the crystal's structure and ground state.", "The gap in r²SCAN is typically 20 to 30% too narrow, by our tests."], "structure": {"cell": {"a": 6.989, "b": 9.729, "c": 6.885}, "sites": [["Sc", "4a", 0.0318, 0, 0], ["Sc", "8c", 0.2326, 0.268, 0.7546], ["As", "4a", 0.5018, 0, 0], ["O", "4b", 0, 0.1285, 0.25], ["O", "4b", 0, 0.5646, 0.25], ["O", "4b", 0, 0.8576, 0.25], ["O", "8c", 0.1806, 0.3718, 0.0362], ["O", "8c", 0.1964, 0.3775, 0.4708]], "relaxed_in": "r²SCAN", "starting_structure": "a calculated one from the Alexandria database"}, "values": {"refractive_index_at_long_wavelengths": 2.01, "electronic_permittivity": 4.06, "refractive_index_at_589_nm": 2.05, "birefringence_at_long_wavelengths": 0.007, "birefringence_at_589_nm": 0.007, "abbe_number": 41, "onset_of_direct_absorption_at_1_per_μm_eV": 5.62, "onset_above_band_gap_eV": 0.56, "onset_of_direct_absorption_at_10_per_μm_eV": 6.13, "direct_absorption_at_589_nm_per_μm": 0, "efficiency_of_an_ideal_solar_cell_0.5_μm_thick_by_direct_absorption_percent": 0.0}, "ground_state": {"method": "r²SCAN", "program": "dft", "energy_above_hull_meV_per_atom": 18, "magnetic_order": "none"}, "notes_on_the_results": {"notes": ["Every transition is moved up by 1.25 eV, which makes the least direct gap 5.28 eV, as in HSE06. The band gap in HSE06 is 5.07 eV, and without phonons nothing is absorbed between the two.", "The transition across r²SCAN's least direct gap, at the zone-boundary point k = (0, 1, 0), is forbidden or nearly so: its Kane energy 2|p|²/m is under 0.01 eV. The first transition at that point whose mean Kane energy is 1 eV or more lies 2.20 eV higher.", "Direct absorption that is under 1 per μm, but can still matter in a thick piece, begins at the least direct gap of 5.28 eV.", "Some polarisation reaches 1 per μm at 5.60 eV, and at 5.75 eV all of them do, a spread of 0.15 eV. By axis, it is first reached at 5.60 eV along a, 5.75 eV along b and 5.62 eV along c.", "Up to 12 eV, the mean ε₂, smoothed, has peaks of 6.7 at 8.5 eV and 6.2 at 9.6 eV.", "The onsets share the error of HSE06's gap. In our tests on crystals other than halides to which it gave 4 to 6 eV, HSE06 missed 14 measured band gaps by 0.4 eV on average, nearly always too narrow, and 28 edges of absorption by as much, either way."]}, "run_times": {"this_property": ["HSE06 single point with band energies (22 atoms, 36 k-points, bands at 4 k-points): 31 s on 16 vCPUs (AMD EPYC).", "r²SCAN single point with independent-particle optics, 2 runs (22 atoms, 72 k-points): 33 s (1 k-point for the optics, 65 empty bands) and 8.3 min (86 empty bands) on 4 vCPUs (AMD EPYC).", "Together these used 44 vCPU-minutes."]}}